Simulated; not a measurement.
{"material": "NbGa₃ on diamond(001)", "family": "contacts to diamond", "design": {"semiconductor": "diamond", "face": "(001)", "contact": "NbGa3", "termination": null}, "name": "NbGa₃ on diamond(001)", "semiconductor": "diamond", "semiconductor_face": "(001)", "contact": "NbGa3", "contact_structure": "relaxed from COD 8107412", "contact_space_group": "I4/mmm", "spin": "none, so any magnetic order is left out", "terminating_element": null, "segregated_element": null, "method": "Periodic cells of alternating semiconductor and contact, each with two interfaces and its own orientation of the contact, which takes the strain. The learned potential PET-MAD chose each cell's endings and arrangement. Our DFT code then relaxed all but the semiconductor's middle in r²SCAN (PAW, 480 eV). A barrier joins r²SCAN's Fermi level to the bulk's HSE06 band edges through the electrostatic potential in that middle, with spin–orbit coupling in the valence edge. It and the interface energy are means of the cell's two interfaces. The interface energy is against the bulk semiconductor and the strained contact, whose strain energy is the learned potential's, at the chemical potentials given, which are in the middle of any range that is left free, and against the pure element for any added atoms. That with no reservoir has each cell at the potentials that favour it least, of those that the two crystals allow. A relaxation has settled once its forces are under 0.12 eV/Å and the next step promises under 0.03 eV, or once they are under 0.35 eV/Å and two steps have gained under 0.03 eV.", "check_against_measurements": {"summary": "This method failed its comparison with measurements on such contacts. Against published hole barriers of 38 contacts on bare or terminated diamond, it was 0.62 eV off (root mean square), and 0.31 eV too high on average. The difference between two contacts or terminations was 0.66 eV off, which ties with the 0.67 eV of predicting none. Compounds and interface energies are unchecked. That comparison came before terminated faces were made to keep their order, and a rerun of most of those cases was no better. The calculated gap is 5.30 eV, against a measured 5.47 (as quoted by Baumann and Nemanich, Journal of Applied Physics 83, 2072, 1998). So these values are this method's, and aren't known to be a real contact's.", "properties": {}}, "notes": ["with one cell, the barrier is that of the arrangement found, and another search could give a different one", "every interface is clean and at 0 K; the search lets the outer 3 to 4 Å of each crystal mix, which for a reactive metal can take up most or all of the contact, as that may be only 11 Å thick", "the search is short and can miss the lowest arrangement, and the barriers have no image lowering or band bending", "the k-mesh is shifted to leave out the zone's centre, so states at a band's very edge aren't sampled; a negative barrier means that the Fermi level lies in the band, and its size is rough", "VASP supplied the band edges' small steps from the k-mesh to the true extrema, and the spin–orbit shift"], "electron_barrier_eV": 3.8, "hole_barrier_eV": 1.5, "hse06_band_gap_eV": 5.3, "interface_energy_J_per_m2": 4.36, "interface_energy_with_no_reservoir_J_per_m2": 4.91, "values_are": "means over the cells", "cells_without_a_result": 0, "barrier_standard_error_eV": 0.16, "barrier_standard_error_is": "from the difference between a cell's two interfaces", "chemical_potentials_against_the_elements_eV": {"C": 0.0, "Nb": -0.69, "Ga": -0.23}, "cells": [{"contact_face": "(001)", "contact_strains_percent": [-0.4, -0.4], "area_angstrom2": 57.1, "formula": "C198Ga34Nb17", "electron_barrier_eV": 3.8, "hole_barrier_eV": 1.5, "interface_energy_J_per_m2": 4.36, "rough_electron_barriers_at_the_semiconductors_upper_and_lower_faces_from_the_field_in_its_middle_eV": [3.96, 3.64], "k_mesh": [4, 4, 1], "largest_force_eV_per_angstrom": 0.244, "relaxation_settled": true, "thickest_mixed_layer_angstrom": 0.0, "contact_atoms": 51, "contact_atoms_over_3.6_angstrom_from_the_semiconductors": 35, "structure_from_the_learned_potential": {"lattice_angstrom": [[7.553, 0.0, 0.0], [0.0, 7.553, 0.0], [-0.641, 1.887, 34.52]], "species": ["Ga", "Ga", "Ga", "Ga", "Ga", "Ga", "Ga", "Ga", "Ga", "Nb", "Ga", "Nb", "Nb", "Nb", "Nb", "C", "C", "C", "C", "C", "C", "C", "C", "C", "C", "C", "C", "C", "C", "C", "C", "C", "C", "C", "C", "C", "C", "C", "C", "C", "C", "C", "C", "C", "C", "C", "C", "C", "C", "C", "C", "C", "C", "C", "C", "C", "C", "C", "C", "C", "C", "C", "C", "C", "C", "C", "C", "C", "C", "C", "C", "C", "C", "C", "C", "C", "C", "C", "C", "C", "C", "C", "C", "C", "C", "C", "C", "C", "C", "C", "C", "C", "C", "C", "C", "C", "C", "C", "C", "C", "C", "C", "C", "C", "C", "C", "C", "C", "C", "C", "C", "C", "C", "C", "C", "C", "C", "C", "C", "C", "C", "C", "C", "C", "C", "C", "C", "C", "C", "C", "C", "C", "C", "C", "C", "C", "C", "C", "C", "C", "C", "C", "C", "C", "C", "C", "C", "C", "C", "C", "C", "C", "C", "C", "C", "C", "C", "C", "C", "C", "C", "C", "C", "C", "C", "C", "C", "C", "C", "C", "C", "C", "C", "C", "C", "C", "C", "C", "C", "C", "C", "C", "C", "C", "C", "C", "C", "C", "C", "C", "C", "C", "C", "C", "C", "C", "C", "C", "C", "C", "C", "C", "C", "C", "C", "C", "C", "C", "C", "C", "C", "C", "C", "Nb", "Nb", "Nb", "Nb", "Ga", "Ga", "Ga", "Ga", "Ga", "Ga", "Ga", "Ga", "Nb", "Nb", "Nb", "Nb", "Ga", "Ga", "Ga", "Ga", "Ga", "Ga", "Ga", "Ga", "Ga", "Ga", "Ga", "Ga", "Nb", "Nb", "Nb", "Nb", "Ga", "Ga", "Ga", "Ga"], "cartesian_positions_angstrom": [[4.514, 1.269, -12.713], [0.534, 1.267, -12.714], [6.301, 3.085, -12.65], [6.299, 7.005, -12.653], [2.521, 3.161, -12.612], [2.53, 6.919, -12.636], [4.454, 5.043, -12.528], [0.596, 5.048, -12.527], [2.526, 1.239, -10.85], [2.526, 5.059, -10.624], [6.307, 5.037, -10.597], [4.765, 2.715, -10.306], [0.277, 2.709, -10.3], [4.777, 7.367, -10.304], [0.27, 7.362, -10.304], [6.299, 1.261, -9.057], [6.293, 3.744, -8.947], [6.303, 6.323, -8.942], [1.708, 3.802, -8.818], [1.71, 6.272, -8.808], [3.343, 6.272, -8.81], [3.335, 3.805, -8.808], [1.689, 1.262, -8.804], [3.348, 1.264, -8.797], [6.291, 5.032, -8.102], [6.3, 2.51, -8.093], [6.299, 0.011, -8.095], [1.35, 2.526, -7.999], [3.693, 2.525, -7.989], [3.694, 7.554, -7.996], [1.357, 7.552, -7.995], [1.358, 5.035, -7.981], [3.692, 5.039, -7.975], [5.013, 5.032, -7.165], [0.031, 5.036, -7.178], [0.031, 7.556, -7.169], [5.019, 2.514, -7.162], [0.027, 2.509, -7.16], [5.019, 0.014, -7.161], [2.518, 2.521, -7.004], [2.526, 7.552, -7.003], [2.522, 5.032, -7.002], [5.03, 3.773, -6.261], [0.016, 1.252, -6.266], [0.011, 6.294, -6.264], [5.025, 6.3, -6.264], [5.02, 1.267, -6.255], [0.003, 3.779, -6.262], [2.522, 1.253, -6.159], [2.519, 3.774, -6.158], [2.515, 6.295, -6.158], [6.297, 3.774, -5.372], [6.299, 1.256, -5.374], [6.295, 6.289, -5.377], [3.782, 1.259, -5.31], [1.247, 1.249, -5.324], [1.248, 6.291, -5.32], [3.789, 6.288, -5.316], [3.791, 3.768, -5.324], [1.241, 3.773, -5.326], [6.299, 5.036, -4.466], [6.296, -0.002, -4.467], [6.294, 2.515, -4.471], [1.242, 5.029, -4.444], [1.242, 7.546, -4.441], [3.79, -0.005, -4.436], [3.787, 5.026, -4.439], [3.792, 2.517, -4.439], [1.245, 2.511, -4.439], [0.0, 0.0, -3.561], [0.0, 2.518, -3.561], [0.0, 5.036, -3.561], [2.518, 0.0, -3.561], [2.518, 2.518, -3.561], [2.518, 5.036, -3.561], [5.036, 0.0, -3.561], [5.036, 2.518, -3.561], [5.036, 5.036, -3.561], [0.0, 1.259, -2.67], [0.0, 3.777, -2.67], [0.0, 6.294, -2.67], [2.518, 1.259, -2.67], [2.518, 3.777, -2.67], [2.518, 6.294, -2.67], [5.036, 1.259, -2.67], [5.036, 3.777, -2.67], [5.036, 6.294, -2.67], [1.259, 6.294, -1.78], [1.259, 1.259, -1.78], [1.259, 3.777, -1.78], [3.777, 6.294, -1.78], [3.777, 1.259, -1.78], [3.777, 3.777, -1.78], [6.294, 6.294, -1.78], [6.294, 1.259, -1.78], [6.294, 3.777, -1.78], [1.259, 7.553, -0.89], [1.259, 2.518, -0.89], [1.259, 5.036, -0.89], [3.777, 7.553, -0.89], [3.777, 2.518, -0.89], [3.777, 5.036, -0.89], [6.294, 7.553, -0.89], [6.294, 2.518, -0.89], [6.294, 5.036, -0.89], [2.518, 5.036, 0.0], [2.518, 0.0, 0.0], [2.518, 2.518, 0.0], [5.036, 5.036, 0.0], [5.036, 0.0, 0.0], [5.036, 2.518, 0.0], [7.553, 5.036, 0.0], [7.553, 0.0, 0.0], [7.553, 2.518, 0.0], [2.518, 6.294, 0.89], [2.518, 1.259, 0.89], [2.518, 3.777, 0.89], [5.036, 6.294, 0.89], [5.036, 1.259, 0.89], [5.036, 3.777, 0.89], [7.553, 6.294, 0.89], [7.553, 1.259, 0.89], [7.553, 3.777, 0.89], [3.777, 3.777, 1.78], [3.777, 6.294, 1.78], [3.777, 1.259, 1.78], [6.294, 3.777, 1.78], [6.294, 6.294, 1.78], [6.294, 1.259, 1.78], [1.259, 3.777, 1.78], [1.259, 6.294, 1.78], [1.259, 1.259, 1.78], [3.777, 5.036, 2.67], [3.777, 7.553, 2.67], [3.777, 2.518, 2.67], [6.294, 5.036, 2.67], [6.294, 7.553, 2.67], [6.294, 2.518, 2.67], [1.259, 5.036, 2.67], [1.259, 7.553, 2.67], [1.259, 2.518, 2.67], [5.036, 2.518, 3.561], [5.036, 5.036, 3.561], [5.036, 0.0, 3.561], [7.553, 2.518, 3.561], [7.553, 5.036, 3.561], [7.553, 0.0, 3.561], [2.518, 2.518, 3.561], [2.518, 5.036, 3.561], [2.518, 0.0, 3.561], [0.002, 3.77, 4.445], [5.034, 3.779, 4.448], [2.524, 6.3, 4.456], [0.001, 6.301, 4.445], [2.519, 3.772, 4.451], [7.557, 1.256, 4.453], [5.03, 6.294, 4.445], [2.521, 1.258, 4.45], [5.029, 1.263, 4.452], [6.285, 3.774, 5.325], [6.28, 6.292, 5.318], [1.268, 6.301, 5.324], [1.269, 3.772, 5.328], [1.273, 1.26, 5.33], [6.284, 1.255, 5.333], [3.778, 3.778, 5.353], [3.782, 6.296, 5.354], [3.773, 1.26, 5.361], [1.272, 5.036, 6.2], [6.29, 5.034, 6.199], [6.281, 7.547, 6.215], [1.271, 7.555, 6.212], [6.282, 2.519, 6.216], [1.272, 2.518, 6.209], [3.771, 5.036, 6.246], [3.78, 7.556, 6.264], [3.778, 2.52, 6.261], [7.553, 5.032, 7.038], [7.553, 7.552, 7.044], [7.553, 2.513, 7.047], [2.51, 5.029, 7.137], [5.044, 5.037, 7.136], [5.042, 7.554, 7.162], [2.514, 7.55, 7.156], [2.514, 2.519, 7.152], [5.042, 2.512, 7.157], [7.555, 3.786, 7.89], [-0.0, 6.284, 7.887], [0.001, 1.256, 7.89], [2.492, 3.788, 8.041], [5.064, 6.285, 8.032], [2.488, 6.274, 8.036], [5.055, 3.782, 8.03], [2.496, 1.259, 8.087], [5.067, 1.258, 8.087], [6.382, 6.282, 8.864], [1.165, 3.773, 8.874], [6.382, 3.78, 8.862], [1.168, 6.272, 8.868], [6.406, 1.256, 8.884], [1.151, 1.25, 8.894], [3.778, 6.299, 8.973], [3.778, 3.782, 8.983], [3.782, 1.269, 9.05], [6.76, 0.003, 9.681], [6.753, 2.504, 9.687], [0.796, 2.498, 9.696], [0.797, -0.002, 9.684], [6.734, 5.032, 9.727], [0.796, 5.026, 9.728], [3.775, 7.539, 9.846], [3.775, 2.542, 9.85], [3.773, 5.041, 9.927], [5.339, 3.56, 11.0], [2.218, 3.558, 11.002], [5.336, 6.518, 10.999], [2.213, 6.513, 11.0], [5.661, 1.259, 12.917], [1.888, 1.258, 12.918], [7.55, 6.925, 13.002], [7.551, 3.153, 13.007], [3.774, 6.957, 13.305], [3.776, 3.118, 13.306], [5.667, 5.039, 13.322], [1.884, 5.04, 13.322], [3.772, 5.041, 15.507], [3.771, 1.257, 15.448], [7.552, 5.042, 15.452], [7.554, 1.258, 15.354], [5.682, 3.125, 15.206], [5.681, 6.948, 15.208], [1.869, 3.127, 15.201], [1.87, 6.946, 15.205], [3.77, 3.149, 17.549], [3.768, 6.93, 17.562], [7.547, 3.148, 17.528], [7.552, 6.931, 17.54], [5.663, 5.042, 17.552], [5.665, 1.263, 17.531], [1.881, 5.04, 17.561], [1.879, 1.263, 17.542], [1.88, 6.93, 19.786], [1.88, 3.151, 19.831], [5.664, 6.935, 19.85], [5.664, 3.148, 19.675], [3.78, 5.04, 19.666], [3.778, 1.264, 19.649], [7.544, 5.04, 19.656], [7.547, 1.264, 19.637]]}, "structure_relaxed_in_r2scan": {"lattice_angstrom": [[7.553, 0.0, 0.0], [0.0, 7.553, 0.0], [-0.628, 1.883, 34.567]], "species": ["Ga", "Ga", "Ga", "Ga", "Ga", "Ga", "Ga", "Ga", "Ga", "Nb", "Ga", "Nb", "Nb", "Nb", "Nb", "C", "C", "C", "C", "C", "C", "C", "C", "C", "C", "C", "C", "C", "C", "C", "C", "C", "C", "C", "C", "C", "C", "C", "C", "C", "C", "C", "C", "C", "C", "C", "C", "C", "C", "C", "C", "C", "C", "C", "C", "C", "C", "C", "C", "C", "C", "C", "C", "C", "C", "C", "C", "C", "C", "C", "C", "C", "C", "C", "C", "C", "C", "C", "C", "C", "C", "C", "C", "C", "C", "C", "C", "C", "C", "C", "C", "C", "C", "C", "C", "C", "C", "C", "C", "C", "C", "C", "C", "C", "C", "C", "C", "C", "C", "C", "C", "C", "C", "C", "C", "C", "C", "C", "C", "C", "C", "C", "C", "C", "C", "C", "C", "C", "C", "C", "C", "C", "C", "C", "C", "C", "C", "C", "C", "C", "C", "C", "C", "C", "C", "C", "C", "C", "C", "C", "C", "C", "C", "C", "C", "C", "C", "C", "C", "C", "C", "C", "C", "C", "C", "C", "C", "C", "C", "C", "C", "C", "C", "C", "C", "C", "C", "C", "C", "C", "C", "C", "C", "C", "C", "C", "C", "C", "C", "C", "C", "C", "C", "C", "C", "C", "C", "C", "C", "C", "C", "C", "C", "C", "C", "C", "C", "C", "C", "C", "C", "C", "C", "Nb", "Nb", "Nb", "Nb", "Ga", "Ga", "Ga", "Ga", "Ga", "Ga", "Ga", "Ga", "Nb", "Nb", "Nb", "Nb", "Ga", "Ga", "Ga", "Ga", "Ga", "Ga", "Ga", "Ga", "Ga", "Ga", "Ga", "Ga", "Nb", "Nb", "Nb", "Nb", "Ga", "Ga", "Ga", "Ga"], "cartesian_positions_angstrom": [[4.498, 1.263, -12.666], [0.535, 1.263, -12.666], [6.295, 3.095, -12.606], [6.294, 6.987, -12.612], [2.515, 3.158, -12.563], [2.516, 6.921, -12.623], [4.439, 5.043, -12.523], [0.595, 5.042, -12.528], [2.517, 1.233, -10.912], [2.515, 5.076, -10.604], [6.294, 5.03, -10.624], [4.782, 2.711, -10.278], [0.254, 2.712, -10.279], [4.793, 7.355, -10.283], [0.24, 7.356, -10.284], [6.293, 1.261, -9.084], [6.294, 3.758, -8.95], [6.293, 6.314, -8.948], [1.684, 3.801, -8.827], [1.676, 6.273, -8.821], [3.359, 6.272, -8.821], [3.351, 3.8, -8.829], [1.677, 1.257, -8.839], [3.357, 1.259, -8.84], [6.293, 5.036, -8.101], [6.293, 2.508, -8.104], [6.294, 0.011, -8.103], [1.35, 2.52, -8.0], [3.687, 2.52, -8.0], [3.684, 7.552, -7.998], [1.347, 7.551, -7.997], [1.343, 5.036, -7.987], [3.69, 5.034, -7.988], [5.015, 5.036, -7.183], [0.017, 5.03, -7.182], [0.021, 7.563, -7.169], [5.012, 2.506, -7.17], [0.022, 2.507, -7.173], [5.01, 0.01, -7.173], [2.519, 2.512, -7.015], [2.516, 7.558, -7.012], [2.517, 5.035, -7.009], [5.028, 3.776, -6.273], [0.012, 1.259, -6.262], [0.005, 6.291, -6.274], [5.03, 6.295, -6.272], [5.022, 1.257, -6.263], [0.008, 3.772, -6.269], [2.517, 1.259, -6.161], [2.518, 3.774, -6.167], [2.517, 6.295, -6.165], [6.293, 3.772, -5.377], [6.294, 1.256, -5.371], [6.294, 6.293, -5.376], [3.789, 1.259, -5.32], [1.246, 1.258, -5.319], [1.244, 6.296, -5.328], [3.79, 6.296, -5.327], [3.79, 3.775, -5.327], [1.248, 3.775, -5.325], [6.295, 5.032, -4.472], [6.294, -0.003, -4.47], [6.294, 2.515, -4.47], [1.247, 5.036, -4.443], [1.248, 7.552, -4.441], [3.788, -0.001, -4.441], [3.788, 5.036, -4.443], [3.788, 2.518, -4.441], [1.248, 2.517, -4.441], [0.0, 0.0, -3.561], [0.0, 2.518, -3.561], [0.0, 5.036, -3.561], [2.518, 0.0, -3.561], [2.518, 2.518, -3.561], [2.518, 5.036, -3.561], [5.036, 0.0, -3.561], [5.036, 2.518, -3.561], [5.036, 5.036, -3.561], [0.0, 1.259, -2.67], [0.0, 3.777, -2.67], [0.0, 6.294, -2.67], [2.518, 1.259, -2.67], [2.518, 3.777, -2.67], [2.518, 6.294, -2.67], [5.036, 1.259, -2.67], [5.036, 3.777, -2.67], [5.036, 6.294, -2.67], [1.259, 6.294, -1.78], [1.259, 1.259, -1.78], [1.259, 3.777, -1.78], [3.777, 6.294, -1.78], [3.777, 1.259, -1.78], [3.777, 3.777, -1.78], [6.294, 6.294, -1.78], [6.294, 1.259, -1.78], [6.294, 3.777, -1.78], [1.259, 7.553, -0.89], [1.259, 2.518, -0.89], [1.259, 5.036, -0.89], [3.777, 7.553, -0.89], [3.777, 2.518, -0.89], [3.777, 5.036, -0.89], [6.294, 7.553, -0.89], [6.294, 2.518, -0.89], [6.294, 5.036, -0.89], [2.518, 5.036, 0.0], [2.518, 0.0, 0.0], [2.518, 2.518, 0.0], [5.036, 5.036, 0.0], [5.036, 0.0, 0.0], [5.036, 2.518, 0.0], [7.553, 5.036, 0.0], [7.553, 0.0, 0.0], [7.553, 2.518, 0.0], [2.518, 6.294, 0.89], [2.518, 1.259, 0.89], [2.518, 3.777, 0.89], [5.036, 6.294, 0.89], [5.036, 1.259, 0.89], [5.036, 3.777, 0.89], [7.553, 6.294, 0.89], [7.553, 1.259, 0.89], [7.553, 3.777, 0.89], [3.777, 3.777, 1.78], [3.777, 6.294, 1.78], [3.777, 1.259, 1.78], [6.294, 3.777, 1.78], [6.294, 6.294, 1.78], [6.294, 1.259, 1.78], [1.259, 3.777, 1.78], [1.259, 6.294, 1.78], [1.259, 1.259, 1.78], [3.777, 5.036, 2.67], [3.777, 7.553, 2.67], [3.777, 2.518, 2.67], [6.294, 5.036, 2.67], [6.294, 7.553, 2.67], [6.294, 2.518, 2.67], [1.259, 5.036, 2.67], [1.259, 7.553, 2.67], [1.259, 2.518, 2.67], [5.036, 2.518, 3.561], [5.036, 5.036, 3.561], [5.036, 0.0, 3.561], [7.553, 2.518, 3.561], [7.553, 5.036, 3.561], [7.553, 0.0, 3.561], [2.518, 2.518, 3.561], [2.518, 5.036, 3.561], [2.518, 0.0, 3.561], [0.001, 3.774, 4.447], [5.033, 3.775, 4.451], [2.523, 6.296, 4.45], [0.0, 6.297, 4.447], [2.52, 3.775, 4.451], [7.552, 1.259, 4.451], [5.03, 6.296, 4.451], [2.525, 1.259, 4.455], [5.033, 1.259, 4.455], [6.283, 3.779, 5.331], [6.281, 6.294, 5.329], [1.273, 6.295, 5.328], [1.271, 3.78, 5.332], [1.273, 1.256, 5.334], [6.281, 1.257, 5.339], [3.777, 3.774, 5.357], [3.776, 6.297, 5.361], [3.779, 1.259, 5.367], [1.273, 5.039, 6.209], [6.281, 5.037, 6.209], [6.28, 7.55, 6.219], [1.276, 7.552, 6.219], [6.28, 2.519, 6.216], [1.274, 2.517, 6.213], [3.778, 5.035, 6.253], [3.778, 7.556, 6.274], [3.779, 2.516, 6.272], [7.553, 5.035, 7.046], [7.554, 7.558, 7.051], [7.554, 2.514, 7.048], [2.512, 5.034, 7.144], [5.043, 5.035, 7.145], [5.042, 7.56, 7.173], [2.514, 7.56, 7.173], [2.512, 2.513, 7.166], [5.043, 2.512, 7.171], [7.553, 3.779, 7.89], [-0.0, 6.291, 7.89], [0.001, 1.26, 7.902], [2.497, 3.786, 8.049], [5.057, 6.282, 8.05], [2.497, 6.282, 8.048], [5.057, 3.788, 8.05], [2.495, 1.262, 8.106], [5.057, 1.26, 8.109], [6.391, 6.292, 8.866], [1.163, 3.782, 8.865], [6.391, 3.781, 8.866], [1.163, 6.292, 8.865], [6.393, 1.26, 8.905], [1.16, 1.259, 8.906], [3.777, 6.286, 8.97], [3.777, 3.786, 8.97], [3.775, 1.259, 9.061], [6.758, 0.01, 9.701], [6.759, 2.509, 9.701], [0.795, 2.51, 9.7], [0.793, 0.01, 9.701], [6.744, 5.036, 9.742], [0.809, 5.037, 9.742], [3.778, 7.52, 9.875], [3.776, 2.551, 9.874], [3.777, 5.036, 9.939], [5.375, 3.544, 11.015], [2.177, 3.543, 11.016], [5.377, 6.53, 11.017], [2.174, 6.531, 11.015], [5.668, 1.262, 12.901], [1.881, 1.26, 12.895], [7.555, 6.904, 12.975], [7.55, 3.17, 12.974], [3.774, 6.948, 13.234], [3.778, 3.127, 13.236], [5.648, 5.036, 13.3], [1.904, 5.041, 13.296], [3.773, 5.041, 15.491], [3.772, 1.257, 15.418], [7.557, 5.04, 15.427], [7.556, 1.257, 15.358], [5.68, 3.125, 15.22], [5.679, 6.948, 15.226], [1.873, 3.126, 15.217], [1.873, 6.949, 15.229], [3.771, 3.138, 17.576], [3.766, 6.936, 17.59], [7.557, 3.141, 17.545], [7.561, 6.934, 17.559], [5.668, 5.03, 17.57], [5.67, 1.264, 17.54], [1.884, 5.046, 17.579], [1.882, 1.255, 17.55], [1.886, 6.926, 19.79], [1.886, 3.149, 19.856], [5.668, 6.927, 19.904], [5.668, 3.147, 19.685], [3.782, 5.038, 19.752], [3.783, 1.258, 19.731], [7.548, 5.039, 19.738], [7.547, 1.258, 19.716]]}}], "notes_on_the_results": {"notes": ["the search could add or remove atoms at the chemical potentials given, as if from a reservoir, and the interface energy includes what that gained; had the two crystals been their only source, with pure elements left over, the same cells would give 4.91 J/m², or less if those elements reacted in turn"]}, "run_times": ["structure search with the learned potential PET-MAD, 4 runs (112 to 249 atoms): 756 to 1,528 s each on 16 vCPUs (AMD EPYC).", "r²SCAN relaxation in our DFT code (249 atoms): 862 s on 16 vCPUs (AMD EPYC).", "r²SCAN single point in our DFT code (249 atoms): 1,201 s on 16 vCPUs (AMD EPYC)."]}